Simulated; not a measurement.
{"formula": "LaPdAuGe2", "space_group": "P4/nmm", "property": "Mössbauer parameters", "of": {"nucleus": "197Au"}, "method": {"name": "r²SCAN", "program": "dft", "known_error": "Those of linear gold(I) were 11 to 38% too small, and those of square-planar gold(III) up to 1.9 mm/s off, most of all where the measured one is near zero."}, "notes": ["Spin–orbit coupling is left out, which can move the gradients at and beside Au. In our tests it moved some heavy elements' by next to nothing, and Bi's in Bi₂Se₃ by over half."], "values": {"sites": {"Au": {"isomer_shift_mm_per_s": null, "quadrupole_splitting_mm_per_s": -1.19, "Vzz_1e21_V_per_m2": -11.2, "asymmetry": 0, "Vzz_axis": "along c"}}}, "structure": {"origin_choice": 2, "cell": {"a": 4.427, "c": 10.278}, "sites": [["La", "2c", 0.25, 0.25, 0.2546], ["Pd", "2c", 0.25, 0.25, 0.6179], ["Au", "2a", 0.75, 0.25, 0], ["Ge", "2b", 0.75, 0.25, 0.5], ["Ge", "2c", 0.25, 0.25, 0.8573]], "relaxed_in": "r²SCAN", "starting_structure": "a guess, made by putting other elements into another crystal's structure, and relaxing or resizing it with learned potentials"}, "ground_state": {"method": "r²SCAN", "program": "dft", "energy_above_hull_meV_per_atom": 0, "magnetic_order": "none"}, "notes_on_the_results": {"notes": ["The parameters are for atoms at rest. Velocities are for the γ ray of 77.3 keV. The splitting has the sign of eQVzz, for the ground level's tabulated quadrupole moment Q of +547 mb (Stone, IAEA, INDC(NDS)-0833, 2021).", "At Au the isomer shift comes out as +2.14 mm/s.", "By Löwdin's projections in the DFT code, Au's d orbitals hold 9.59 electrons, and dxy + dx²−y² − (dxz + dyz)/2 − dz² is +0.04, with z along the axis of Vzz. These counts move charge from anions to cations, so they compare only between sites with like neighbours, and to about 0.03 electron. A positive imbalance makes Vzz more positive, but uneven p orbitals, which aren't counted, often outweigh it.", "The isomer shift is against a source in Pt, from the density at the nucleus by a straight line that is fitted to the measured shifts of 12 sites. It misses those by nearly a fifth of their range, so the shift isn't given as a value."]}, "run_times": {"this_property": ["r²SCAN single point with electric field gradients (10 atoms, 1,960 k-points): 72 s on 4 vCPUs (Intel Xeon).", "r²SCAN single point with electric field gradients on a coarser k-mesh as a check (10 atoms, 968 k-points): 41 s on 4 vCPUs (Intel Xeon).", "r²SCAN single point (10 atoms, 432 k-points): 24 s on 4 vCPUs (AMD EPYC).", "Together these used 9.1 vCPU-minutes."]}}